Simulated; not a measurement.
{"film": "amorphous Ge₂As₃Se₅", "guest": "Ni", "charge": "0", "method": "Plane-wave PAW DFT in our DFT code, at Γ, in fixed periodic cells with one added atom of the guest. Many starts were proposed by a learned potential, and r²SCAN found every structure here, with a cutoff of 330 eV, coarse grids and a held total spin. Energies are single points at those structures, with a free spin and the program's search for lower electronic states, in r²SCAN, r²SCAN+rVV10 and PBEsol at 570 eV, and in HSE06 and DD-PBE0 at 510 eV. (The cutoffs are smooth, and the program's warnings quote their upper ends, 10% higher.) Another method may prefer another site, spin or path than r²SCAN's. DD-PBE0 is PBE0 with 1/ε∞ of exact exchange, here 0.14. A full shell with a wide gap was tested for a magnetic state only in r²SCAN. There is no spin–orbit coupling, and no thermal or zero-point term. A cell's highest filled and lowest empty Kohn–Sham levels are given where they lie at the guest, shifted for its images, which can put them outside the gap.", "cells": "The film is modelled by 6 periodic cells, with no surface, which were chosen from 10 for a low energy and a wide gap. First a learned NEP potential quenched them from the melt at a median rate of about 0.5 K/ps under 0.3 GPa, and the learned PET-MAD-S 1.6 annealed those. r²SCAN, in an earlier build of our DFT code, then aged each by keeping whichever of over 100 local disturbances lowered it, and r²SCAN+rVV10 relaxed it to zero stress. This record uses 2 of them.", "check_against_measurements": "This film and charge haven't been checked. In the method's main check, which it missed, singly charged ions' barriers in SiO₂ and As₂Se₃ were about a quarter too low. Six looser comparisons were from 56% too low to 31% too high, and four disputed or doubtful measurements were missed by factors of 2 to 9.", "known_errors": "Cells' barriers scatter by a median 21% of their mean. A missed chain leaves a barrier too high, and a missed site too low. Searched twice as hard from another seed, 11 barriers under 2.8 eV moved by a mean of 7% (37% at worst). Higher ones are usually too high: 11 moved by a mean of 12% (39% at worst), mostly downwards. The RPA, at r²SCAN's structures, differed from 113 full shells' barriers by a mean of 4%, and VASP's r²SCAN from 14 barriers by 1%. In cells four times as large, 9 barriers at charge +1 moved by a mean of 1.4%, and 3 other saddles weren't found again. Real films have rarer and deeper traps, and other defects, than a few small cells do.", "film_alone": {"atoms_in_a_cell": {"As": 30, "Ge": 20, "Se": 50}, "density_g_per_cm3": 4.48, "r²SCAN_permittivity_at_Γ_as_a_median_of_three_cells": {"static": 9.21, "optical": 6.99}, "gap_at_Γ_eV": {"r²SCAN": 1.32, "r²SCAN+rVV10": 1.31, "PBEsol": 1.06, "HSE06": 1.78, "DD-PBE0": 1.85}, "flaws_summed_over_these_cells": {"As with 4 bonds": 1, "Ge with 3 bonds": 2, "Ge with 2 bonds": 2, "Se with 3 bonds": 3, "Se with 1 bonds": 2}}, "definitions": "A cell's barrier is the highest top on the lowest chain of hops found that takes the guest from its lowest site to a site at least 10 Å away, and counts from the lowest site. The search, in r²SCAN, pulled the guest from the low sites in many directions, ran elastic bands between some of them, converged the saddles that mattered, and relaxed to both sides of each. The other methods were run only at the first site and r²SCAN's one or two highest tops, so they can miss their own highest. It's that atom's own barrier, with no field and no other defect. The charge is the whole cell's, and the barrier has no correction for its images. The film's strain energy is that of its atoms as they stand, with the guest taken away, over the untouched film. Its lasting change compares the last site with the first, each emptied and relaxed. Two of the film's atoms count as bonded up to 0.33 Å over their covalent radii's sum, unless both are Si, Ge, B or P and they share two or more N, O or C neighbours. A bond is listed as broken or made only if their distance also changes by over 0.5 Å, and a metal's contacts with metals, Si or Ge aren't listed.", "this_charge's_mean_energy_over_the_stablest_at_mid-gap_eV": {"r²SCAN": 0.0, "HSE06": 0.0}, "methods_spread_percent_of_r²SCAN's": 23, "methods_agree_on_the_cells'_order": false, "by_cell": {"cell 1": {"search": "3 paths that a learned potential proposed, 116 pulls (29 of them drawing together atoms of the film that had lost a bond) and 8 bands met 117 sites and 15 converged saddles, in 8,319 force calls, of which the last 4,044 gained little or nothing.", "r²SCAN": {"lowest_site": {"film's_bonds_changed": {"broken": {"As–Se": 1, "Ge–Se": 1}, "made": {"As–Se": 1, "Ge–Se": 1}}, "neighbours_Å": "Se 2.29, Se 2.29, As 2.30, Se 2.45", "guest's_Bader_charge_e": 0.34, "cell's_moment_μB": 0, "highest_filled_level": {"over_the_film's_valence_edge_eV": 0.04, "share_on_the_guest": 0.25}, "film's_strain_energy_eV": 1.08, "atoms_within_3.6_Å_of_the_guest_xyz": "Se 1.93 -0.67 1.04; Se -1.97 0.64 -0.98; As 0.04 1.84 1.39; Se -0.53 -2.30 -0.64; As 0.66 -2.72 1.42; As 0.97 0.34 3.15; Ge -2.24 1.36 2.13; Se -2.65 -0.98 1.87"}, "highest_top": {"distance_from_the_lowest_site_Å": 8.1, "film's_bonds_changed_since_then": {"broken": {"As–Se": 1, "Ge–Se": 1}, "made": {"As–Se": 1, "Ge–Se": 1}}, "neighbours_Å": "As 2.20, As 2.23, Se 2.33, Se 2.69, Se 3.01", "guest's_Bader_charge_e": 0.17, "cell's_moment_μB": 0, "highest_filled_level": {"over_the_film's_valence_edge_eV": 0.37, "share_on_the_guest": 0.47}, "film's_strain_energy_eV": 0.41, "atoms_within_3.6_Å_of_the_guest_xyz": "As 1.70 -1.29 -0.54; As -0.41 2.02 0.86; Se -2.02 -0.96 -0.65; Se -0.28 -0.96 2.50; Se 0.08 0.90 -2.87; As -2.26 0.79 -2.29; Ge 0.05 1.32 3.14"}, "hops": [{"top_eV": 0.9, "neighbours_at_the_top_Å": "Se 2.25, As 2.27, Se 2.35, Se 2.42, As 2.85", "next_site_eV": 0.61, "neighbours_there_Å": "Se 2.24, As 2.29, Se 2.33, Se 2.51, Se 2.60", "guest_moves_Å": 1.1, "film's_largest_move_Å": 1.0, "lesser_sites_passed": 1}, {"top_eV": 1.11, "neighbours_at_the_top_Å": "As 2.26, Se 2.36, As 2.39, Se 2.39, As 2.40, As 2.53, As 2.82", "next_site_eV": 0.65, "neighbours_there_Å": "Se 2.28, As 2.29, As 2.30, As 2.36, Se 2.53", "guest_moves_Å": 4.5, "film's_largest_move_Å": 1.1, "lesser_sites_passed": 4}, {"top_eV": 1.26, "neighbours_at_the_top_Å": "Se 2.25, As 2.29, As 2.30, Se 2.43, Se 2.54", "next_site_eV": 0.87, "neighbours_there_Å": "As 2.28, Se 2.33, As 2.34, Se 2.37, Se 2.46", "guest_moves_Å": 1.8, "film's_largest_move_Å": 1.2}, {"top_eV": 1.05, "neighbours_at_the_top_Å": "As 2.24, Se 2.32, Se 2.32, As 2.35, Se 2.94", "next_site_eV": 0.53, "neighbours_there_Å": "Se 2.29, As 2.29, As 2.34, Se 2.34, As 2.44", "guest_moves_Å": 1.1, "film's_largest_move_Å": 0.8}, {"neighbours_at_the_top_Å": "As 2.20, As 2.23, Se 2.33, Se 2.69, Se 3.01", "next_site_eV": 0.25, "neighbours_there_Å": "Se 2.31, Ge 2.32, Se 2.35, As 2.37, Se 2.58", "guest_moves_Å": 3.8, "film's_largest_move_Å": 0.9, "lesser_sites_passed": 4}, {"top_eV": 0.63, "neighbours_at_the_top_Å": "As 2.31, Se 2.36, Ge 2.38, Se 2.43, Se 2.82", "next_site_eV": 0.22, "neighbours_there_Å": "Se 2.26, As 2.27, Se 2.33, Ge 2.39, As 2.71", "guest_moves_Å": 1.1, "film's_largest_move_Å": 1.5}], "film's_bonds_changed_at_the_end": {"broken": {"Ge–Se": 1}, "made": {"Ge–Se": 1}}, "lasting_change_in_the_film_eV": -0.09}}, "cell 2": {"search": "5 paths that a learned potential proposed, 115 pulls (29 of them drawing together atoms of the film that had lost a bond) and 7 bands met 129 sites and 16 converged saddles, in 8,357 force calls, of which the last 3,925 gained little or nothing.", "r²SCAN": {"lowest_site": {"film's_bonds_changed": {"broken": {"As–As": 1, "As–Se": 1}, "made": {"As–Se": 1}}, "neighbours_Å": "As 2.33, As 2.34, Se 2.34, As 2.35, Se 2.39, Se 2.44", "guest's_Bader_charge_e": 0.19, "cell's_moment_μB": 0, "highest_filled_level": {"over_the_film's_valence_edge_eV": 0.06, "share_on_the_guest": 0.19}, "film's_strain_energy_eV": 0.65, "atoms_within_3.6_Å_of_the_guest_xyz": "As 0.43 2.08 0.94; As -1.77 -1.44 -0.53; Se 0.54 -2.28 -0.05; As 0.25 -1.14 2.05; Se -1.99 1.17 -0.63; Se 1.49 1.57 -1.14"}, "highest_top": {"distance_from_the_lowest_site_Å": 6.1, "film's_bonds_changed_since_then": {"broken": {"As–Se": 1}, "made": {"As–As": 1, "As–Se": 1}}, "neighbours_Å": "Se 2.20, As 2.24, As 2.32", "guest's_Bader_charge_e": 0.2, "cell's_moment_μB": 0, "highest_filled_level": {"over_the_film's_valence_edge_eV": 0.08, "share_on_the_guest": 0.58}, "film's_strain_energy_eV": 0.88, "atoms_within_3.6_Å_of_the_guest_xyz": "Se -0.12 -2.01 0.88; As -1.54 -0.93 -1.34; As 0.26 2.09 -0.98; Se -2.82 0.93 -0.45; Se 3.14 0.53 1.31; As -1.79 1.98 -2.40"}, "hops": [{"top_eV": 0.88, "neighbours_at_the_top_Å": "As 2.27, As 2.28, Se 2.35, Se 2.42, As 2.75, Se 2.78", "next_site_eV": 0.36, "neighbours_there_Å": "As 2.25, As 2.30, Se 2.31, Ge 2.32, Se 2.71", "guest_moves_Å": 2.4, "film's_largest_move_Å": 0.5}, {"top_eV": 1.11, "neighbours_at_the_top_Å": "Ge 2.24, Se 2.25, As 2.31, Se 2.41, Se 3.04", "next_site_eV": 0.85, "neighbours_there_Å": "Ge 2.18, Se 2.35, As 2.37, Se 2.38, Se 2.42", "guest_moves_Å": 1.6, "film's_largest_move_Å": 1.3, "lesser_sites_passed": 2}, {"top_eV": 1.25, "neighbours_at_the_top_Å": "Se 2.25, Ge 2.25, Se 2.33, As 2.78", "next_site_eV": 0.75, "neighbours_there_Å": "Se 2.27, Se 2.30, Ge 2.32, As 2.41", "guest_moves_Å": 1.7, "film's_largest_move_Å": 0.8}, {"neighbours_at_the_top_Å": "Se 2.20, As 2.24, As 2.32", "next_site_eV": 0.94, "neighbours_there_Å": "Se 2.23, As 2.27, Se 2.31, As 2.37", "guest_moves_Å": 2.2, "film's_largest_move_Å": 0.6, "lesser_sites_passed": 2}, {"top_eV": 1.2, "neighbours_at_the_top_Å": "Se 2.29, Se 2.32, Se 2.32, As 2.41", "next_site_eV": 0.64, "neighbours_there_Å": "Se 2.30, Se 2.32, Se 2.40, Se 2.43, Se 2.82", "guest_moves_Å": 2.0, "film's_largest_move_Å": 1.3}, {"top_eV": 1.12, "neighbours_at_the_top_Å": "Se 2.24, Se 2.27, Se 2.28, Ge 2.94", "next_site_eV": 0.72, "neighbours_there_Å": "Ge 2.24, Se 2.30, Se 2.40, Se 2.42, Se 2.50", "guest_moves_Å": 2.0, "film's_largest_move_Å": 0.8, "lesser_sites_passed": 1}], "film's_bonds_changed_at_the_end": {"broken": {"As–Se": 1}, "made": {"As–As": 1, "As–Se": 1}}, "lasting_change_in_the_film_eV": 0.2}}}, "doubts": ["Some of these results are doubtful; see the notes after them."], "notes_on_the_results": {"doubts": ["At the lowest site in cell 1, the guest binds to or undoes a flaw of the cell's own (As with 4 bonds, Ge with 2 bonds, Se with 1 bonds), which may hold some of the charge, and may be rarer in a real film.", "At the lowest site in cell 2, the guest binds to or undoes a flaw of the cell's own (Se with 1 bonds, Se with 3 bonds), which may hold some of the charge, and may be rarer in a real film."]}, "run_times": ["further relaxations at one charge, in r²SCAN at the searches' cutoff, in our DFT code, 2 runs (101 atoms): 219 to 252 s each on one H100.", "a stretch of the search for hops, in r²SCAN at the searches' cutoff, in our DFT code, 4 runs (101 atoms): 465 to 572 s each on one H100.", "searches for saddles and their ends with a learned potential, and not DFT, 4 runs (101 atoms): 292 to 552 s each on one shared H100.", "saddles from proposed paths, in r²SCAN at the searches' cutoff, in our DFT code, 2 runs (101 atoms): 168 to 171 s each on one H100.", "single points in r²SCAN, with the search for lower states, in our DFT code, 8 runs (100 to 101 atoms): 134 to 2,999 s each on 8 vCPUs (AMD EPYC 9755, AMD EPYC 9845).", "single points in r²SCAN, then r²SCAN+rVV10, then PBEsol, with the search for lower states, in our DFT code, 6 runs (101 atoms): 820 to 1,166 s each on 8 vCPUs (AMD EPYC 9755).", "single points in HSE06, then DD-PBE0, with the search for lower states, in our DFT code, 6 runs (101 atoms): 60 to 124 s each on one H100.", "relaxations of the film with the guest taken out, in r²SCAN at the searches' cutoff, in our DFT code, 2 runs (100 atoms): 987 to 1,163 s each on 4 vCPUs (AMD EPYC 9755)."]}